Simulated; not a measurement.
{"formula": "C4H16In2N2S7Sb2", "space_group": "C2/c", "property": "Mössbauer parameters", "of": {"nucleus": "121Sb"}, "method": {"name": "r²SCAN+rVV10", "program": "dft", "known_error": "In our tests its isomer shifts missed 16 measured ones by 0.5 mm/s on average, and its quadrupole couplings missed 83 measured ones of various elements, three of them Sb's, by 10% in the median."}, "notes": ["The parameters are for atoms at rest. Velocities are for the γ ray of 37.13 keV. The coupling is eQVzz, for the ground level's tabulated quadrupole moment Q of −543 mb (Stone, IAEA, INDC(NDS)-0833, 2021).", "The isomer shift is against InSb, from the density at the nucleus by a straight line that is fitted to the measured shifts of 16 sites. In our tests that line put InSb itself at +0.47 mm/s, and not at zero. How well it ranks similar crystals hasn't been tested.", "Spin–orbit coupling is left out, which can move the gradients at and beside In and Sb. In our tests it moved some heavy elements' by next to nothing, and Bi's in Bi₂Se₃ by over half.", "The remaining notes are on the crystal's structure and ground state.", "The gap in r²SCAN+rVV10 is typically 20 to 30% too narrow, by our tests."], "structure": {"cell": {"a": 19.388, "b": 6.973, "c": 16.691, "beta": 123.79}, "sites": [["N", "8f", 0.1914, 0.0756, 0.3499], ["H", "8f", 0.1303, 0.0627, 0.3292], ["H", "8f", 0.1623, 0.1458, 0.212], ["H", "8f", 0.1662, 0.3447, 0.2823], ["H", "8f", 0.1809, 0.1812, 0.7787], ["H", "8f", 0.2223, 0.2053, 0.9044], ["H", "8f", 0.2254, 0.1282, 0.419], ["H", "8f", 0.2147, 0.3935, 0.132], ["H", "8f", 0.2602, 0.2328, 0.3104], ["In", "8f", 0.0451, 0.2685, 0.8933], ["Sb", "8f", 0.0353, 0.2333, 0.4514], ["C", "8f", 0.1952, 0.2102, 0.2836], ["C", "8f", 0.2223, 0.1189, 0.8501], ["S", "4e", 0, 0.9299, 0.25], ["S", "8f", 0.0795, 0.365, 0.6096], ["S", "8f", 0.124, 0.4325, 0.4222], ["S", "8f", 0.1349, 0.034, 0.0211]], "relaxed_in": "r²SCAN+rVV10", "starting_structure": "a measured one from the Crystallography Open Database"}, "values": {"sites": {"Sb": {"isomer_shift_mm_per_s": -3.78, "quadrupole_coupling_mm_per_s": 11.43, "Vzz_1e21_V_per_m2": -26.1, "asymmetry": 0.04, "Vzz_axis": "at 57° to its shortest bond (to S)"}}}, "ground_state": {"method": "r²SCAN+rVV10", "program": "dft", "energy_above_hull_meV_per_atom": 47, "magnetic_order": "none"}, "notes_on_the_results": {"notes": ["By Löwdin's projections, Sb's valence shell holds 1.78 s and 2.46 p electrons, of which the p orbital along the axis of Vzz holds 1.02 electrons, and the two across it 0.72 each on average. These counts move charge from anions to cations, so they compare only between sites with like neighbours, and to about 0.03 electron. In our tests such counts followed large changes of a gradient, but not always those of about 10%. In a few test crystals an s electron was worth about −19 mm/s of shift, and a p electron +1."]}, "run_times": {"this_property": ["r²SCAN+rVV10 single point with electric field gradients (66 atoms, 48 k-points): 28 s on 16 vCPUs (AMD EPYC).", "r²SCAN+rVV10 single point (66 atoms, 48 k-points): 45 s on 16 vCPUs (AMD EPYC).", "Together these used 19 vCPU-minutes."]}}